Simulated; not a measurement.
{"formula": "Sc6AgGa5", "space_group": "Cmmm", "property": "plasma frequency and Fermi velocity", "method": {"name": "r²SCAN", "program": "The DFT code and BoltzTraP2 26.3.1", "known_error": "In our tests on 28 metals, its plasma frequencies missed the measured ones by 13% in the median and were mostly too high, most of all in the magnets Fe and FeSn, at 1.7 and 2.6 times the measured."}, "notes": ["BoltzTraP2 interpolated the bands from 1050 irreducible k-points. The sums over the Fermi surface are at 300 K, without spin–orbit coupling. The plasma frequency is Drude's, unscreened. All electrons are taken to have one mean free path λ, which isn't calculated. Correlations that make electrons heavier are left out."], "structure": {"cell": {"a": 4.751, "b": 14.287, "c": 6.687}, "sites": [["Sc", "4k", 0, 0, 0.2552], ["Sc", "8n", 0, 0.3312, 0.2498], ["Ag", "2b", 0.5, 0, 0], ["Ga", "2c", 0.5, 0, 0.5], ["Ga", "4i", 0, 0.16, 0], ["Ga", "4j", 0, 0.1659, 0.5]], "relaxed_in": "r²SCAN", "starting_structure": "a calculated one from the Alexandria database"}, "values": {"plasma_frequency_eV": 2.57, "rms_fermi_velocity_1e5_m_per_s": 3.08, "resistivity_times_mean_free_path_1e-16_ohm_m2": 25.0, "lowest_plasma_frequency_eV": 2.43, "highest_plasma_frequency_eV": 2.69, "resistivity_times_mean_free_path_along_best_axis_1e-16_ohm_m2": 23.7, "resistivity_times_mean_free_path_along_worst_axis_1e-16_ohm_m2": 26.1}, "ground_state": {"method": "r²SCAN", "program": "dft", "energy_above_hull_meV_per_atom": 34, "magnetic_order": "none"}, "notes_on_the_results": {"notes": ["The plasma frequency is 2.69 eV along c, 2.57 along b and 2.43 along a, with a root mean square of 2.57. On their own k-mesh, these sums have 0.50 states per eV and atom at the Fermi level.", "The resistivity times λ is 23.7 × 10⁻¹⁶ Ω m² along c, 25.3 along b and 26.1 along a, with a harmonic mean of 25.0."]}, "run_times": {"this_property": ["r²SCAN single point with band energies, 7 runs (12 atoms, 192 k-points): from 9 s (bands at 70 k-points) to 33 s (bands at 1,050 k-points) on 16 vCPUs (AMD EPYC), summing to 2.2 min.", "BoltzTraP2, band interpolation and Boltzmann transport, 4 runs (12 atoms, 7 bands): from 3 s (70 irreducible k-points) to 6 s (1,050 irreducible k-points) on 4 vCPUs (Intel Xeon), summing to 16 s.", "Together these used 37 vCPU-minutes."]}}